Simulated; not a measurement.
{"formula": "ZrNi4Ir", "space_group": "F-43m", "property": "magnetocrystalline anisotropy and orbital moments", "method": {"name": "r²SCAN with spin–orbit coupling, by second variation with a local stand-in for r²SCAN's exchange–correlation kernel in the spins' response", "program": "dft", "known_error": "We haven't tested its orbital moments against measurements."}, "notes": ["Orbital moments are means over a site's atoms, within atomic spheres, in second variation, and positive where parallel to the atom's spin.", "The finest k-mesh has 512 points, with 54 empty bands and a smearing of 0.1 eV."], "caution": "The crystal's structure or ground state is in some doubt; see the notes after the results.", "values": {"anisotropy_constant_MJ_per_m3": null, "spin_magnetisation_T": 0.26, "orbital_moments_μB": {"spins along a": {"Zr": -0.002, "Ni": 0.006, "Ir": 0.091}}}, "structure": {"cell": {"a": 6.707}, "sites": [["Zr", "4a", 0, 0, 0], ["Ni", "16e", 0.6233, 0.6233, 0.6233], ["Ir", "4c", 0.25, 0.25, 0.25]], "relaxed_in": "r²SCAN", "starting_structure": "a calculated one, made by putting other elements into a structure from the Materials Project or the Crystallography Open Database and relaxing it with the learned potential PET-OMat"}, "ground_state": {"method": "r²SCAN", "program": "dft", "energy_above_hull_meV_per_atom": 0, "magnetic_order": "ferromagnetic"}, "notes_on_the_results": {"notes": ["Spin–orbit coupling is added to the collinear state by second variation. In r²SCAN the spin moments within atomic spheres are Zr −0.13, Ni 0.45, Ir 0.35 μB.", "The crystal and its order are cubic, so to second order in the coupling no direction is favoured. The fourth-order constant that is left isn't calculated. In a metal it is usually some hundredths of a MJ/m³, but can be much more where an atom has a large orbital moment.", "The remaining notes are on the crystal's structure and ground state.", "DFT often gives a metal weak moments that the real one lacks, so this one's may not be real."]}, "run_times": {"this_property": ["r²SCAN single point with force-theorem magnetic anisotropy (6 atoms, 8×8×8 k-mesh, spin-polarised): 46 s on 4 vCPUs (AMD EPYC)."]}}